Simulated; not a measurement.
{"series": "Responses to fields and strains: ZrO2 with n Y on cation sites and n F on anion sites, in a cell of 32 formula units, stress-free", "what_changes": "the number n", "about": "These values are gathered from the members' own records, and the series may have further members that aren't given here. A pair of members is compared in the methods that have both. The methods disagree on it if two put it in opposite orders, each by more than any stated margin, and it's otherwise too close to tell if one is within that margin. Signs are counted likewise. A percentage is null where the mean size is within the margin. Agreement between methods doesn't show that they're right.", "quantities": [{"quantity": "the polar phase's mean static permittivity", "methods_and_checks": ["DFT, for one domain at 0 K, from structures that the learned potential PET-MAD proposed. Each functional has its own relaxations. Against measurements, the static permittivity of stress-free cells in r²SCAN+rVV10 had errors of −31 to +145% (8 values) in HfO2 and its alloys and −11 to +27% (6 values) in ZrO2 and its alloys."], "members": [{"member": "n = 0 (Zr32O64)", "r²SCAN+rVV10": 25.0, "r²SCAN": 25.8, "PBEsol": 26.4, "LDA": 24.5, "HSE06": 24.8}, {"member": "n = 1 (Zr31YO63F)", "r²SCAN+rVV10": 24.7, "r²SCAN": 25.5, "PBEsol": 26.0, "LDA": 24.2, "HSE06": 24.5}, {"member": "n = 2 (Zr30Y2O62F2)", "r²SCAN+rVV10": 24.4, "r²SCAN": 25.2, "PBEsol": 25.7, "LDA": 23.9, "HSE06": 24.2}, {"member": "n = 4 (Zr28Y4O60F4)", "r²SCAN+rVV10": 23.7, "r²SCAN": 24.5, "PBEsol": 25.0, "LDA": 23.4, "HSE06": 23.7}], "agreement": {"margin": 0.2, "all methods": {"on_each_member's_sign": {"agree": 4, "disagree": 0}, "on_each_pair's_order": {"agree": 6, "disagree": 0}}, "r²SCAN against r²SCAN+rVV10": {"on_each_member's_sign": {"agree": 4, "disagree": 0}, "on_each_pair's_order": {"agree": 6, "disagree": 0}, "mean_difference": 0.8, "mean_absolute_difference_as_percent_of_the_mean_size": 3.3, "mean_absolute_difference_in_changes_between_members_as_percent_of_their_mean_size": 0.0}, "PBEsol against r²SCAN+rVV10": {"on_each_member's_sign": {"agree": 4, "disagree": 0}, "on_each_pair's_order": {"agree": 6, "disagree": 0}, "mean_difference": 1.33, "mean_absolute_difference_as_percent_of_the_mean_size": 5.4, "mean_absolute_difference_in_changes_between_members_as_percent_of_their_mean_size": 7.1}, "LDA against r²SCAN+rVV10": {"on_each_member's_sign": {"agree": 4, "disagree": 0}, "on_each_pair's_order": {"agree": 6, "disagree": 0}, "mean_difference": -0.45, "mean_absolute_difference_as_percent_of_the_mean_size": 1.8, "mean_absolute_difference_in_changes_between_members_as_percent_of_their_mean_size": 14.3}, "HSE06 against r²SCAN+rVV10": {"on_each_member's_sign": {"agree": 4, "disagree": 0}, "on_each_pair's_order": {"agree": 6, "disagree": 0}, "mean_difference": -0.15, "mean_absolute_difference_as_percent_of_the_mean_size": 0.6, "mean_absolute_difference_in_changes_between_members_as_percent_of_their_mean_size": 14.3}}}, {"quantity": "the polar phase's e33, in C/m²", "methods_and_checks": ["DFT, for one domain at 0 K, from structures that the learned potential PET-MAD proposed. Each functional has its own relaxations. Signs are for an axis along the polarisation, as counted from the fluorite structure. This quantity wasn't checked against measurements in HfO2 or ZrO2."], "members": [{"member": "n = 0 (Zr32O64)", "r²SCAN+rVV10": -1.66, "r²SCAN": -1.48, "PBEsol": -1.56, "LDA": -1.78, "HSE06": -1.41}, {"member": "n = 1 (Zr31YO63F)", "r²SCAN+rVV10": -1.61, "r²SCAN": -1.43, "PBEsol": -1.5, "LDA": -1.72, "HSE06": -1.36}, {"member": "n = 2 (Zr30Y2O62F2)", "r²SCAN+rVV10": -1.56, "r²SCAN": -1.38, "PBEsol": -1.45, "LDA": -1.66, "HSE06": -1.31}, {"member": "n = 4 (Zr28Y4O60F4)", "r²SCAN+rVV10": -1.37, "r²SCAN": -1.2, "PBEsol": -1.26, "LDA": -1.47, "HSE06": -1.12}], "agreement": {"margin": 0.015, "all methods": {"on_each_member's_sign": {"agree": 4, "disagree": 0}, "on_each_pair's_order": {"agree": 6, "disagree": 0}}, "r²SCAN against r²SCAN+rVV10": {"on_each_member's_sign": {"agree": 4, "disagree": 0}, "on_each_pair's_order": {"agree": 6, "disagree": 0}, "mean_difference": 0.178, "mean_absolute_difference_as_percent_of_the_mean_size": 11.5, "mean_absolute_difference_in_changes_between_members_as_percent_of_their_mean_size": 3.3}, "PBEsol against r²SCAN+rVV10": {"on_each_member's_sign": {"agree": 4, "disagree": 0}, "on_each_pair's_order": {"agree": 6, "disagree": 0}, "mean_difference": 0.108, "mean_absolute_difference_as_percent_of_the_mean_size": 6.9, "mean_absolute_difference_in_changes_between_members_as_percent_of_their_mean_size": 3.3}, "LDA against r²SCAN+rVV10": {"on_each_member's_sign": {"agree": 4, "disagree": 0}, "on_each_pair's_order": {"agree": 6, "disagree": 0}, "mean_difference": -0.107, "mean_absolute_difference_as_percent_of_the_mean_size": 6.9, "mean_absolute_difference_in_changes_between_members_as_percent_of_their_mean_size": 7.6}, "HSE06 against r²SCAN+rVV10": {"on_each_member's_sign": {"agree": 4, "disagree": 0}, "on_each_pair's_order": {"agree": 6, "disagree": 0}, "mean_difference": 0.25, "mean_absolute_difference_as_percent_of_the_mean_size": 16.1, "mean_absolute_difference_in_changes_between_members_as_percent_of_their_mean_size": 0.0}}}, {"quantity": "the polar phase's d33 with its plane clamped, in pm/V", "methods_and_checks": ["DFT, for one domain at 0 K, from structures that the learned potential PET-MAD proposed. Each functional has its own relaxations. Signs are for an axis along the polarisation, as counted from the fluorite structure. This quantity wasn't checked against measurements in HfO2 or ZrO2."], "members": [{"member": "n = 0 (Zr32O64)", "r²SCAN+rVV10": -4.43, "r²SCAN": -3.9, "PBEsol": -4.29, "LDA": -4.76, "HSE06": -3.56}, {"member": "n = 1 (Zr31YO63F)", "r²SCAN+rVV10": -4.35, "r²SCAN": -3.82, "PBEsol": -4.17, "LDA": -4.64, "HSE06": -3.46}, {"member": "n = 2 (Zr30Y2O62F2)", "r²SCAN+rVV10": -4.28, "r²SCAN": -3.75, "PBEsol": -4.08, "LDA": -4.53, "HSE06": -3.4}, {"member": "n = 4 (Zr28Y4O60F4)", "r²SCAN+rVV10": -3.85, "r²SCAN": -3.33, "PBEsol": -3.63, "LDA": -4.07, "HSE06": -3.01}], "agreement": {"margin": 0.05, "all methods": {"on_each_member's_sign": {"agree": 4, "disagree": 0}, "on_each_pair's_order": {"agree": 6, "disagree": 0}}, "r²SCAN against r²SCAN+rVV10": {"on_each_member's_sign": {"agree": 4, "disagree": 0}, "on_each_pair's_order": {"agree": 6, "disagree": 0}, "mean_difference": 0.527, "mean_absolute_difference_as_percent_of_the_mean_size": 12.5, "mean_absolute_difference_in_changes_between_members_as_percent_of_their_mean_size": 1.7}, "PBEsol against r²SCAN+rVV10": {"on_each_member's_sign": {"agree": 4, "disagree": 0}, "on_each_pair's_order": {"agree": 6, "disagree": 0}, "mean_difference": 0.185, "mean_absolute_difference_as_percent_of_the_mean_size": 4.4, "mean_absolute_difference_in_changes_between_members_as_percent_of_their_mean_size": 14.4}, "LDA against r²SCAN+rVV10": {"on_each_member's_sign": {"agree": 4, "disagree": 0}, "on_each_pair's_order": {"agree": 6, "disagree": 0}, "mean_difference": -0.273, "mean_absolute_difference_as_percent_of_the_mean_size": 6.4, "mean_absolute_difference_in_changes_between_members_as_percent_of_their_mean_size": 20.4}, "HSE06 against r²SCAN+rVV10": {"on_each_member's_sign": {"agree": 4, "disagree": 0}, "on_each_pair's_order": {"agree": 6, "disagree": 0}, "mean_difference": 0.87, "mean_absolute_difference_as_percent_of_the_mean_size": 20.6, "mean_absolute_difference_in_changes_between_members_as_percent_of_their_mean_size": 8.8}}}, {"quantity": "the tetragonal phase's mean static permittivity", "methods_and_checks": ["DFT, for one domain at 0 K, from structures that the learned potential PET-MAD proposed. Each functional has its own relaxations. Against measurements, the static permittivity of stress-free cells in r²SCAN+rVV10 had errors of −31 to +145% (8 values) in HfO2 and its alloys and −11 to +27% (6 values) in ZrO2 and its alloys."], "members": [{"member": "n = 0 (Zr32O64)", "r²SCAN+rVV10": 48.7, "r²SCAN": 56.8, "PBEsol": 51.5, "LDA": 40.2, "HSE06": 52.3}, {"member": "n = 1 (Zr31YO63F)", "r²SCAN+rVV10": 48.5, "r²SCAN": 57.3, "PBEsol": 51.7, "LDA": 39.6, "HSE06": 54.0}, {"member": "n = 2 (Zr30Y2O62F2)", "r²SCAN+rVV10": 48.1, "r²SCAN": 57.4, "PBEsol": 51.6, "LDA": 39.4, "HSE06": 55.4}, {"member": "n = 4 (Zr28Y4O60F4)", "note": "In r²SCAN+rVV10, r²SCAN, PBEsol and HSE06 the tetragonal cell has distorted with the cell's own period, and only 54 to 79% of the Hf and Zr that could have eight bonds keep them. That can halve its permittivity.", "r²SCAN+rVV10": 45.0, "r²SCAN": 60.8, "PBEsol": 49.0, "LDA": 39.3, "HSE06": 39.8}], "agreement": {"margin": 0.4, "all methods": {"on_each_member's_sign": {"agree": 4, "disagree": 0}, "on_each_pair's_order": {"agree": 0, "disagree": 5, "too_close_to_tell": 1}}, "r²SCAN against r²SCAN+rVV10": {"on_each_member's_sign": {"agree": 4, "disagree": 0}, "on_each_pair's_order": {"agree": 0, "disagree": 4, "too_close_to_tell": 2}, "mean_difference": 10.5, "mean_absolute_difference_as_percent_of_the_mean_size": 22.1, "mean_absolute_difference_in_changes_between_members_as_percent_of_their_mean_size": 205.2}, "PBEsol against r²SCAN+rVV10": {"on_each_member's_sign": {"agree": 4, "disagree": 0}, "on_each_pair's_order": {"agree": 3, "disagree": 0, "too_close_to_tell": 3}, "mean_difference": 3.38, "mean_absolute_difference_as_percent_of_the_mean_size": 7.1, "mean_absolute_difference_in_changes_between_members_as_percent_of_their_mean_size": 33.9}, "LDA against r²SCAN+rVV10": {"on_each_member's_sign": {"agree": 4, "disagree": 0}, "on_each_pair's_order": {"agree": 2, "disagree": 0, "too_close_to_tell": 4}, "mean_difference": -7.95, "mean_absolute_difference_as_percent_of_the_mean_size": 16.7, "mean_absolute_difference_in_changes_between_members_as_percent_of_their_mean_size": 85.2}, "HSE06 against r²SCAN+rVV10": {"on_each_member's_sign": {"agree": 4, "disagree": 0}, "on_each_pair's_order": {"agree": 3, "disagree": 1, "too_close_to_tell": 2}, "mean_difference": 2.8, "mean_absolute_difference_as_percent_of_the_mean_size": 11.4, "mean_absolute_difference_in_changes_between_members_as_percent_of_their_mean_size": 342.6}}}, {"quantity": "the monoclinic phase's mean static permittivity", "methods_and_checks": ["DFT, for one domain at 0 K, from structures that the learned potential PET-MAD proposed. Each functional has its own relaxations. Against measurements, the static permittivity of stress-free cells in r²SCAN+rVV10 had errors of −31 to +145% (8 values) in HfO2 and its alloys and −11 to +27% (6 values) in ZrO2 and its alloys."], "members": [{"member": "n = 0 (Zr32O64)", "r²SCAN+rVV10": 19.8, "r²SCAN": 20.1, "PBEsol": 20.6, "LDA": 19.5, "HSE06": 19.2}, {"member": "n = 1 (Zr31YO63F)", "r²SCAN+rVV10": 19.5, "r²SCAN": 19.9, "PBEsol": 20.4, "LDA": 19.2, "HSE06": 19.1}, {"member": "n = 2 (Zr30Y2O62F2)", "r²SCAN+rVV10": 19.3, "r²SCAN": 19.7, "PBEsol": 20.1, "LDA": 19.0, "HSE06": 18.9}, {"member": "n = 4 (Zr28Y4O60F4)", "r²SCAN+rVV10": 18.6, "r²SCAN": 19.0, "PBEsol": 19.4, "LDA": 18.3, "HSE06": 18.4}], "agreement": {"margin": 0.2, "all methods": {"on_each_member's_sign": {"agree": 4, "disagree": 0}, "on_each_pair's_order": {"agree": 4, "disagree": 0, "too_close_to_tell": 2}}, "r²SCAN against r²SCAN+rVV10": {"on_each_member's_sign": {"agree": 4, "disagree": 0}, "on_each_pair's_order": {"agree": 4, "disagree": 0, "too_close_to_tell": 2}, "mean_difference": 0.375, "mean_absolute_difference_as_percent_of_the_mean_size": 1.9, "mean_absolute_difference_in_changes_between_members_as_percent_of_their_mean_size": 7.9}, "PBEsol against r²SCAN+rVV10": {"on_each_member's_sign": {"agree": 4, "disagree": 0}, "on_each_pair's_order": {"agree": 4, "disagree": 0, "too_close_to_tell": 2}, "mean_difference": 0.825, "mean_absolute_difference_as_percent_of_the_mean_size": 4.3, "mean_absolute_difference_in_changes_between_members_as_percent_of_their_mean_size": 7.9}, "LDA against r²SCAN+rVV10": {"on_each_member's_sign": {"agree": 4, "disagree": 0}, "on_each_pair's_order": {"agree": 5, "disagree": 0, "too_close_to_tell": 1}, "mean_difference": -0.3, "mean_absolute_difference_as_percent_of_the_mean_size": 1.6, "mean_absolute_difference_in_changes_between_members_as_percent_of_their_mean_size": 0.0}, "HSE06 against r²SCAN+rVV10": {"on_each_member's_sign": {"agree": 4, "disagree": 0}, "on_each_pair's_order": {"agree": 4, "disagree": 0, "too_close_to_tell": 2}, "mean_difference": -0.4, "mean_absolute_difference_as_percent_of_the_mean_size": 2.1, "mean_absolute_difference_in_changes_between_members_as_percent_of_their_mean_size": 31.6}}}]}